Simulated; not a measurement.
{"formula": "Ti3Nb2B6", "space_group": "Cmmm", "property": "orbital make-up of the electronic states", "method": {"name": "r²SCAN, with Löwdin's projections of the states", "program": "our DFT code", "known_error": "In our tests on 61 crystals, our DFT code and VASP agreed within 0.05 eV on a centre and 1 point on a share nine times in ten, but another choice of orbitals often changes a share by 10 to 60% of itself, and typically moves a centre by 0.1 eV, or by 0.3 for an early metal's d and 0.7 for a metal's p."}, "notes": ["Our DFT code projects the states on free atoms' orbitals, made orthogonal by Löwdin's method, and our own script averages over energy, so counts and shares are approximate.", "A shell's centre is the mean energy of the middle 80% of its filled states, over all its element's atoms, and its marks are the means around their 10% and 90% points. Its count includes its share of the bonds, so a formally empty shell has one too.", "Energies are from the Fermi level, and states are counted down to −17 eV. A shell may have gaps between its marks, so its centre is a mean and needn't be a level. Weight in a distant band can pull a mark far out, and the centre too.", "Densities of states are of both spins, and are converged to about 5%, except beside narrow peaks and in dips. Those at the Fermi level are averaged over about 0.1 eV, so beside a steep edge they take in its tail.", "The rest of the states lies in shells that aren't named, such as most elements' outer s, or in no orbital, as between the atoms. Most metals' empty p shells aren't projected on, so their neighbours' counts and shares take in part of that weight."], "structure": {"cell": {"a": 3.073, "b": 22.567, "c": 3.275}, "sites": [["Ti", "2a", 0, 0, 0], ["Ti", "4i", 0, 0.3875, 0], ["Nb", "4j", 0, 0.1926, 0.5], ["B", "4i", 0, 0.272, 0], ["B", "4j", 0, 0.0797, 0.5], ["B", "4j", 0, 0.4611, 0.5]], "relaxed_in": "r²SCAN", "starting_structure": "a calculated one from the Open Quantum Materials Database"}, "values": {"filled_shells": {"Ti 3d": {"electrons_per_atom": 2.8, "centre_eV": -2.09, "lower_mark_eV": -6.2, "upper_mark_eV": -0.4}, "Nb 4d": {"electrons_per_atom": 4.1, "centre_eV": -2.6, "lower_mark_eV": -6.6, "upper_mark_eV": -0.6}, "B 2p": {"electrons_per_atom": 2.6, "centre_eV": -4.02, "lower_mark_eV": -8.4, "upper_mark_eV": -1.6}}, "states_at_the_fermi_level_per_eV_per_atom": 0.3, "mean_states_per_eV_per_atom_in_ranges_from_the_fermi_level": {"−1.5 to 0 eV": 0.48, "−0.3 to 0 eV": 0.32, "0 to 0.3 eV": 0.26, "0 to 1.5 eV": 0.25}, "shares_at_the_fermi_level_percent": {"Ti 3d": 51, "Nb 4d": 35, "B 2p": 11, "the rest": 3}, "states_at_the_fermi_level_per_eV_per_atom_of_its_element": {"Ti 3d": 0.56, "Nb 4d": 0.58, "B 2p": 0.062}}, "ground_state": {"method": "r²SCAN", "program": "our DFT code", "energy_above_hull_meV_per_atom": 0, "magnetic_order": "none"}, "notes_on_the_results": {"notes": ["Within 1.5 eV of the Fermi level the density of states, per eV and atom and averaged over about 0.1 eV, is highest (0.70) at −0.80 eV. It stays above half of that from −1.43 to −0.43 eV. Within 1.5 eV of the Fermi level it is lowest (0.15) at +0.65 eV."]}, "run_times": {"this_property": ["Our DFT code, r²SCAN single point with density of states (11 atoms, 1,584 k-points, 9,680-point k-mesh for the density of states): 56 s on 16 vCPUs (AMD EPYC)."]}}